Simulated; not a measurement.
{"formula": "Rb4KTl3Br8", "space_group": "R-3m", "property": "Bader charges", "method": {"name": "r²SCAN+rVV10, with Bader's analysis of the density", "program": "our DFT code", "known_error": "In our tests on over 100 crystals, our DFT code's and VASP's mean charges of an element differed by 0.01 e in the median, and by about 0.3 e at most, in perchlorates, where our DFT code's match a calculation with all the electrons."}, "notes": ["A Bader charge is not an oxidation state: in a salt it's usually smaller, and in an alloy it also counts how the atoms share the space.", "Our own script averages the atoms' charges, and gives any maximum of the density on a bond between two like atoms of a non-metal or metalloid to those atoms.", "The values leave out spin–orbit coupling.", "The remaining notes are on the crystal's structure and ground state.", "Without spin–orbit coupling, the gap in r²SCAN+rVV10 of a halide of Tl or Pb is typically about 10% too narrow.", "With spin–orbit coupling a gap in r²SCAN+rVV10 is usually too narrow, so it needn't be nearer the real one than the gap without."], "structure": {"cell": {"a": 9.511, "c": 23.224}, "sites": [["Rb", "3a", 0, 0, 0], ["Rb", "9e", 0.5, 0, 0], ["K", "3b", 0, 0, 0.5], ["Tl", "9d", 0.5, 0, 0.5], ["Br", "6c", 0, 0, 0.2478], ["Br", "18h", 0.1653, 0.8347, 0.5802]], "relaxed_in": "r²SCAN+rVV10", "starting_structure": "a calculated one from the Alexandria database"}, "values": {"mean_charges_e": {"Rb": 0.83, "K": 0.84, "Tl": 0.67, "Br": -0.77}, "mean_basin_volumes_Å3": {"Rb": 29.2, "K": 22.4, "Tl": 33.8, "Br": 45.2}}, "ground_state": {"method": "r²SCAN+rVV10", "program": "our DFT code", "energy_above_hull_meV_per_atom": 18, "magnetic_order": "none"}, "run_times": {"this_property": ["Our DFT code, r²SCAN+rVV10 single point with Bader charges (16 atoms, 4×4×4 k-mesh): 29 s on 4 vCPUs (AMD EPYC)."]}}